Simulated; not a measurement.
{"material": "amorphous Hf₅₄Zr₃₃Al₁₃ oxide", "family": "amorphous high-κ oxides", "design": {"base": "Hf", "second": "Al", "second_percent": 13, "third": "Zr", "third_percent": 33, "fourth": null, "fourth_percent": 0, "nitrogen": 0}, "nominal_atomic_percent": {"Al": 4.43, "Hf": 18.4, "O": 65.93, "Zr": 11.24}, "method": "One cell of this glass, which learned potentials quenched from the melt and DFT then relaxed. One cell's values scatter about the glass's. Springs kept the hot anions from pairing. So fast a quench leaves more disorder than a real glass has, and the composition may really crystallise or unmix. VASP then calculated the cells in r²SCAN+rVV10 at one k-point, without spin. A cell counts as relaxed if no force is over 0.15 eV/Å. A learned potential proposes how the ions follow a strain or a field, and directions in which it slides are pinned. That can leave one cell's modulus a fifth too high. The moduli are Voigt's averages, an upper bound. Neighbours are counted within 1.32 times the cation's usual distance to its three nearest anions, and their means are over the cations. The mean bond length averages each kind of bond's median. The formation energy is from the elements' crystals and molecules, whose runs had their own cutoff and k-meshes, with no correction. The electrons' responses are plain r²SCAN's. The spectrum is of independent electrons on a finer mesh, with the empty bands raised by HSE06's shift. Tauc's line is fitted where α is 30,000 to 200,000 per cm, and no gap is given where it ends well below the cells' lowest transitions. The index is at 633 nm, from ε∞ in a finite field, with that spectrum's dispersion.", "check_against_measurements": {"summary": "Against measurements on dense films and bulk glasses of oxides and oxynitrides, this method's mean error, and its root-mean-square error in a change, were: density 1% low and 5% (45 cases); Young's modulus 18% low and 21% (29 cases); index 1% high and 3% (34 cases); dielectric constant κ 3% low and 37% (76 cases); Tauc gap 13% low and 23% (31 cases, and 1 with no value). Over amorphous materials of all sorts, they were 1% high and 2% for 50 bond lengths, and 1% high and 13% for 53 coordination numbers. No formation energy or thermal conductivity was compared.", "properties": {"density": {"bar": "met", "least_change_taken_as_resolved": "12%"}, "Young's modulus": {"bar": "missed, with an error in a change of 21% (23% among films), against a bar of 11% and 64% for predicting no change", "least_change_taken_as_resolved": "26%"}, "refractive index": {"bar": "missed, with an error in a change of 4.1% among films, against a bar of 3.5% and 19% for predicting no change", "least_change_taken_as_resolved": "7%"}, "dielectric constant κ": {"bar": "missed, with an error in a change of 37% (45% among films), against a bar of 15% and 90% for predicting no change", "least_change_taken_as_resolved": "57%"}, "Tauc gap": {"bar": "missed, with an error in a change of 23%, against a bar of 9% and 39% for predicting no change", "least_change_taken_as_resolved": "26%"}, "mean bond length": {"bar": "missed, with an error in a change of 2.7% among films, against a bar of 2% and 22% for predicting no change", "least_change_taken_as_resolved": "4%"}, "mean coordination number": {"bar": "missed, with an error in a change of 13% (15% among films), against a bar of 10% and 69% for predicting no change", "least_change_taken_as_resolved": "17%"}}}, "known_limit": "In the comparison with measurements, five of nine films with much La or Zr had a calculated κ of 1.6 to 1.8 times the measured one, though two of LaLuO₃ had a third too little. So a rise in κ that comes from adding either may not be real.", "atoms_in_the_cell": {"Al": 4, "Hf": 18, "O": 64, "Zr": 11}, "density_g_per_cm3": 7.369, "youngs_modulus_gpa": 126.293, "mean_coordination": 5.97, "mean_bond_length_angstrom": 2.069, "formation_energy_ev_per_atom": -3.638, "static_dielectric_constant": 19.49, "refractive_index": 2.069, "tauc_gap_ev": 5.42, "bulk_modulus_gpa": 123.827, "shear_modulus_gpa": 47.478, "electronic_dielectric_constant": 4.157, "hse06_gap_between_levels_at_gamma_ev": 5.278, "failures": [], "structure_from_the_learned_potential": {"cubic_cell_side_angstrom": 10.671, "positions_angstrom": {"Al": [[6.374, 9.061, 2.782], [5.212, 2.78, 5.031], [1.972, 3.001, 4.151], [4.193, 9.89, 1.423]], "Hf": [[9.208, 3.864, 0.238], [3.001, 1.331, 6.447], [6.072, 9.391, 10.054], [9.588, 9.242, 2.053], [9.474, 10.272, 9.743], [8.19, 6.378, 2.696], [4.323, 8.967, 6.764], [2.097, 9.857, 9.3], [1.208, 1.376, 1.357], [0.834, 6.13, 3.456], [9.383, 3.877, 4.526], [6.046, 4.388, 0.496], [7.827, 9.218, 5.384], [7.264, 1.412, 2.503], [6.058, 6.089, 4.99], [0.677, 6.848, 10.315], [6.862, 0.893, 7.32], [10.133, 0.689, 4.781]], "O": [[3.707, 2.634, 8.132], [1.488, 1.361, 4.689], [0.388, 0.031, 2.734], [0.749, 4.208, 4.411], [4.543, 7.332, 5.589], [4.158, 5.684, 7.826], [7.7, 8.3, 1.817], [6.906, 6.18, 6.961], [7.887, 9.084, 9.399], [8.916, 2.01, 3.595], [9.767, 5.003, 2.88], [0.92, 6.773, 5.425], [10.474, 3.418, 9.221], [4.572, 8.857, 2.948], [7.048, 7.786, 4.171], [2.914, 0.195, 2.208], [8.5, 0.306, 6.161], [8.241, 4.569, 8.902], [10.384, 2.601, 1.162], [5.234, 1.498, 6.27], [5.913, 5.778, 9.645], [7.776, 5.171, 4.342], [9.417, 4.766, 6.469], [4.51, 3.056, 0.892], [0.808, 0.266, 10.418], [2.488, 7.919, 7.183], [2.258, 5.263, 9.813], [7.269, 2.891, 7.088], [0.283, 9.58, 8.352], [8.792, 0.079, 0.947], [1.36, 1.765, 7.506], [4.717, 8.214, 0.574], [5.369, 4.379, 5.794], [9.048, 7.947, 6.475], [1.874, 6.014, 1.665], [2.377, 8.027, 10.02], [7.452, 2.824, 0.987], [6.067, 2.497, 3.557], [9.961, 2.403, 5.884], [5.899, 0.5, 9.089], [10.212, 5.505, 0.358], [3.704, 10.612, 10.478], [1.834, 4.594, 6.952], [4.265, 5.607, 0.859], [6.246, 9.652, 6.609], [5.901, 3.239, 9.475], [9.976, 7.409, 2.911], [3.309, 10.493, 7.851], [10.365, 8.525, 0.283], [2.972, 5.709, 4.041], [3.49, 10.235, 5.353], [0.705, 9.76, 5.434], [7.721, 5.338, 1.089], [8.689, 1.165, 8.682], [9.212, 9.691, 4.015], [2.052, 8.055, 3.198], [2.119, 2.975, 2.411], [5.94, 10.427, 1.315], [3.453, 2.827, 5.026], [5.583, 6.064, 3.018], [4.935, 8.38, 8.666], [6.859, 10.433, 3.755], [2.331, 2.523, 10.433], [10.603, 6.839, 8.442]], "Zr": [[4.4, 1.856, 9.852], [2.797, 6.063, 6.116], [5.952, 4.549, 7.883], [2.19, 9.914, 3.842], [0.43, 8.278, 6.739], [1.753, 3.447, 8.517], [9.236, 2.908, 7.691], [3.818, 6.928, 2.526], [4.064, 6.707, 9.608], [2.733, 4.214, 0.928], [8.811, 6.143, 7.678]]}}, "structure_relaxed_by_dft": {"cubic_cell_side_angstrom": 10.642, "positions_angstrom": {"Al": [[6.353, 9.05, 2.8], [5.212, 2.764, 5.006], [1.967, 3.003, 4.145], [4.182, 9.883, 1.425]], "Hf": [[9.169, 3.865, 0.24], [3.014, 1.321, 6.421], [6.082, 9.337, 10.052], [9.564, 9.229, 2.059], [9.46, 10.261, 9.719], [8.14, 6.366, 2.678], [4.32, 8.926, 6.752], [2.089, 9.848, 9.256], [1.208, 1.372, 1.357], [0.817, 6.116, 3.419], [9.349, 3.871, 4.519], [6.016, 4.373, 0.502], [7.82, 9.189, 5.389], [7.269, 1.402, 2.481], [6.048, 6.066, 4.989], [0.683, 6.839, 10.3], [6.848, 0.879, 7.318], [10.112, 0.697, 4.786]], "O": [[3.726, 2.648, 8.104], [1.487, 1.364, 4.684], [0.394, 0.024, 2.724], [0.734, 4.2, 4.383], [4.517, 7.305, 5.555], [4.123, 5.66, 7.798], [7.655, 8.289, 1.805], [6.869, 6.15, 6.943], [7.894, 9.043, 9.364], [8.914, 2.004, 3.587], [9.718, 4.987, 2.851], [0.93, 6.752, 5.389], [10.451, 3.411, 9.197], [4.552, 8.857, 2.952], [7.024, 7.777, 4.17], [2.914, 0.224, 2.21], [8.485, 0.309, 6.163], [8.209, 4.536, 8.894], [10.37, 2.612, 1.152], [5.224, 1.483, 6.242], [5.884, 5.752, 9.613], [7.752, 5.162, 4.33], [9.374, 4.779, 6.463], [4.492, 3.031, 0.902], [0.8, 0.275, 10.385], [2.49, 7.887, 7.173], [2.232, 5.242, 9.773], [7.233, 2.881, 7.057], [0.271, 9.56, 8.323], [8.755, 0.098, 0.959], [1.379, 1.71, 7.522], [4.703, 8.182, 0.598], [5.329, 4.365, 5.773], [9.027, 7.913, 6.46], [1.837, 6.021, 1.617], [2.372, 8.021, 9.983], [7.438, 2.82, 0.981], [6.081, 2.522, 3.536], [9.947, 2.413, 5.881], [5.9, 0.476, 9.09], [10.14, 5.528, 0.346], [3.683, 10.564, 10.453], [1.829, 4.533, 6.89], [4.242, 5.586, 0.855], [6.233, 9.62, 6.603], [5.892, 3.21, 9.463], [9.928, 7.393, 2.9], [3.342, 10.47, 7.837], [10.35, 8.526, 0.291], [2.959, 5.674, 3.99], [3.487, 10.194, 5.347], [0.713, 9.726, 5.414], [7.684, 5.325, 1.074], [8.649, 1.167, 8.664], [9.192, 9.669, 4.018], [2.039, 8.025, 3.172], [2.107, 2.974, 2.408], [5.926, 10.421, 1.311], [3.457, 2.813, 4.993], [5.596, 6.066, 2.99], [4.946, 8.346, 8.652], [6.854, 10.424, 3.753], [2.33, 2.499, 10.402], [10.585, 6.826, 8.417]], "Zr": [[4.392, 1.835, 9.83], [2.789, 6.02, 6.077], [5.9, 4.511, 7.865], [2.195, 9.88, 3.832], [0.429, 8.238, 6.722], [1.748, 3.425, 8.49], [9.199, 2.92, 7.675], [3.817, 6.921, 2.501], [4.037, 6.688, 9.575], [2.715, 4.198, 0.923], [8.763, 6.14, 7.701]]}}, "run_times": ["melt and quench on the learned potential PET-MAD-S 1.6 (with VASP's single points, to correct its pressure), 6 runs (97 to 102 atoms): 4,467 to 7,463 s each on 4 vCPUs (AMD EPYC, Intel Xeon).", "r²SCAN+rVV10 relaxation in VASP, 6 runs (97 to 102 atoms): 217 to 664 s each on 16 vCPUs (AMD EPYC, Intel Xeon).", "r²SCAN response to a field in VASP, 4 runs (97 to 102 atoms): 978 to 1,454 s each on 16 vCPUs (AMD EPYC, Intel Xeon).", "r²SCAN+rVV10 force constants in VASP, 4 runs (97 to 102 atoms): 470 to 568 s each on 16 vCPUs (AMD EPYC, Intel Xeon).", "r²SCAN+rVV10 elastic constants in VASP, 6 runs (97 to 102 atoms): 749 to 1,445 s each on 16 vCPUs (AMD EPYC, Intel Xeon).", "HSE06 levels in VASP, 4 runs (97 to 102 atoms): 145 to 253 s each on 16 vCPUs (AMD EPYC, Intel Xeon).", "r²SCAN optical spectrum in VASP, 4 runs (97 to 102 atoms): 421 to 755 s each on 16 vCPUs (AMD EPYC, Intel Xeon)."]}